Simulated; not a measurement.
{"formula": "CaAgBiF6", "space_group": "P4_2nm", "property": "Seebeck coefficient against doping and temperature", "of": {"carriers": "electrons"}, "method": {"name": "Boltzmann equation at a constant relaxation time, on HSE06's bands with spin–orbit coupling, as our own script fitted them to its levels and r²SCAN's", "program": "The DFT code and BoltzTraP2 26.3.1", "known_error": "In our only tests with gaps over 1 eV in r²SCAN, on three oxides and TiCoSb, whose gaps reach 2.2 eV, it fell short of all 14 measured coefficients, typically by a third. Our checks add no k-points between the lines that a note describes, so a value can occasionally be off by several times what they show, above all where many bands cross near an edge, as in a supercell."}, "notes": ["Each mass is that of one parabolic band with as many electrons and the same conductivity or Seebeck coefficient.", "The values without an axis are for grains of all orientations side by side.", "While one sign of carrier conducts, the coefficient depends on how the relaxation time changes with energy, and not on its length. The second set of values has scattering in proportion to the density of states, which in doped crystals missed measurements by more, nearly always falling short, and sometimes had the wrong sign.", "Doping only moves the Fermi level in the static crystal's bands, which is crude at 10²¹ per cm³. Phonon drag and polarons are left out, and whether the crystal can be so doped or so heated isn't calculated.", "The remaining notes are on the crystal's structure and ground state.", "r²SCAN puts Cu's and Ag's filled d levels too high, so such a compound's gap is typically 1 to 2 eV too narrow, and can close.", "With spin–orbit coupling a gap in r²SCAN is usually too narrow, so it needn't be nearer the real one than the gap without."], "caution": "Some of these results are doubtful; see the notes after them.", "structure": {"cell": {"a": 5.298, "c": 11.082}, "sites": [["Ag", "2a", 0, 0, 0], ["Ca", "2a", 0, 0, 0.3338], ["Bi", "2a", 0, 0, 0.6653], ["F", "4c", 0.1846, 0.1846, 0.4969], ["F", "4c", 0.1998, 0.1998, 0.1816], ["F", "4c", 0.1999, 0.1999, 0.8156]], "relaxed_in": "r²SCAN", "starting_structure": "a calculated one from the Alexandria database"}, "values": {"net_doping_per_cm3": [1e+18, 1e+19, 1e+20, 1e+21], "seebeck_coefficient_microvolt_per_K": {"300 K": [-751, -553, -355, -163], "600 K": [-798, -599, -400, -200], "900 K": [-810, -612, -413, -210]}, "seebeck_coefficient_with_scattering_by_density_of_states_microvolt_per_K": {"300 K": [-719, -521, -326, -150], "600 K": [-794, -595, -397, -201], "900 K": [-825, -627, -429, -230]}, "seebeck_coefficient_by_axis_microvolt_per_K": {"a": {"300 K": [-754, -556, -358, -164], "600 K": [-798, -599, -401, -199], "900 K": [-810, -612, -413, -210]}, "c": {"300 K": [-731, -533, -337, -160], "600 K": [-795, -597, -399, -200], "900 K": [-814, -615, -417, -215]}}, "conductivity_over_relaxation_time_1e18_per_ohm_m_s": {"300 K": [0.0043, 0.043, 0.42, 4.0], "600 K": [0.0034, 0.034, 0.34, 3.2], "900 K": [0.0028, 0.028, 0.27, 2.6]}, "conductivity_over_relaxation_time_by_axis_1e18_per_ohm_m_s": {"a": {"300 K": [0.0057, 0.057, 0.56, 5.3], "600 K": [0.0046, 0.046, 0.46, 4.3], "900 K": [0.0037, 0.037, 0.37, 3.5]}, "c": {"300 K": [0.0015, 0.015, 0.15, 1.2], "600 K": [0.0011, 0.011, 0.11, 1.0], "900 K": [0.0009, 0.009, 0.09, 0.85]}}, "fermi_level_above_the_conduction_band_bottom_eV": {"300 K": [-0.17, -0.11, -0.05, 0.03], "600 K": [-0.38, -0.26, -0.14, -0.01], "900 K": [-0.61, -0.43, -0.25, -0.06]}, "conductivity_mass_in_electron_masses": {"300 K": [6.6, 6.6, 6.7, 7.1], "600 K": [8.2, 8.2, 8.3, 8.7], "900 K": [10, 10, 10, 11]}, "seebeck_mass_in_electron_masses": {"300 K": [7.4, 7.4, 7.3, 6.9], "600 K": [5.3, 5.3, 5.2, 4.8], "900 K": [3.9, 3.9, 3.8, 3.5]}, "highest_power_factor_over_relaxation_time_1e10_W_per_m_K2_s": {"300 K": 11, "600 K": 13, "900 K": 11}, "doping_at_that_power_factor_per_cm3": {"300 K": 9e+20, "600 K": 1e+21, "900 K": 1e+21}, "seebeck_coefficient_at_that_power_factor_microvolt_per_K": {"300 K": -172, "600 K": -200, "900 K": -210}, "gap_of_these_bands_eV": 4.44}, "ground_state": {"method": "r²SCAN", "program": "dft", "energy_above_hull_meV_per_atom": 88, "magnetic_order": "none"}, "notes_on_the_results": {"notes": ["The electrons are so heavy that they may hop rather than move in bands, which the calculation assumes.", "The bands are r²SCAN's, corrected by a fit to HSE06's own levels at 36 k-points. Near the edges the fit misses a point that is left out of it by about 2 meV, on average.", "The bands have a gap of 4.44 eV, against a gap of 3.12 eV in r²SCAN with spin–orbit coupling.", "Within 0.3 eV of their bottom, the conduction bands have minima at a point near k = (0.5, 0.08, 0.5) (2 valleys, in one spin–orbit branch), at R (2 valleys, in one spin–orbit branch, 0.02 eV higher), at X (2 valleys, in one spin–orbit branch, 0.03 eV higher), at a point near k = (0.5, 0, 0.28) (2 valleys, in one spin–orbit branch, 0.05 eV higher) and further off at other points. Here k is in the reciprocal axes of the conventional cell. Valleys with a barrier of under 15 meV between them count as one. Where the coupling parts the spins, a valley that is named for a point may lie beside it. Where two bands cross, the interpolation can make the crossing look like a valley.", "The sums count the calculated bands' states within 1.2 eV of the band edges, with BoltzTraP2's limit on the Fermi function's argument (fd._FD_XMAX) set to 60. For the second set, our script finds the mean squared velocity at each energy in bins of 0.005 meV, on up to eight randomly shifted k-meshes.", "BoltzTraP2 interpolated the bands from 351 k-points that symmetry leaves distinct, and misses further points near the edges by about 1 meV. The crystal's lattice planes lie up to 11.1 Å apart, so each k-point near a band edge was put on a line of 16 across the zone, at right angles to those planes. As a check, the sums were repeated with lines of half as many, and with a Fourier series that is smoother from one line to the next, each time with other random shifts. That changes the given tables of Seebeck coefficients and conductivities by 4% or less, with a coefficient's size taken as at least 86 μV/K and at most 500.", "The highest power factor is sought among the dopings of 10¹⁷ to 10²¹ per cm³ that give the coefficient the carriers' own sign, and leave the Fermi level within 0.5 eV of the gap. At 600 and 900 K it is still rising at one of those limits."]}, "run_times": {"this_property": ["r²SCAN+SOC single point with band energies, 5 runs (18 atoms, 32 k-points): from 18 s (bands at 11 k-points) to 1.8 min (bands at 47 k-points) on 16 vCPUs, summing to 3.8 min.", "Gaussian-process model of a hybrid's correction to the bands, 3 runs: 1 to 2 s each on 4 vCPUs (AMD EPYC), summing to 5 s.", "HSE06+SOC single point with band energies, 3 runs (18 atoms, 16 k-points, light settings): from 87 s (bands at 12 k-points) to 1.8 min (bands at 9 k-points) on 32 vCPUs (AMD EPYC), summing to 4.9 min.", "r²SCAN+SOC single point with band energies, 4 runs (18 atoms, 32 k-points): from 60 s (bands at 68 k-points) to 1.8 min (bands at 67 k-points) on 16 vCPUs (Intel Xeon), summing to 5.9 min.", "BoltzTraP2, band interpolation and Boltzmann transport, 3 runs (18 atoms, 22 bands): from 22 s to 28 s (both of those: 351 irreducible k-points) on 4 vCPUs (AMD EPYC), summing to 72 s.", "BoltzTraP2, band interpolation and search for valleys (18 atoms, 22 bands, 86 irreducible k-points): 3 s on 4 vCPUs (AMD EPYC).", "Together these used 5.3 vCPU-hours."]}}